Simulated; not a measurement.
{"film": "amorphous In–Ga–Zn oxide (In:Ga:Zn = 3:2:1)", "defect": "one added H", "method": "Plane-wave PAW DFT in VASP 6.6.1, with the potentials In_d, Ga_d_GW, Zn, O and H, at 450 eV, in a periodic amorphous cell of about 72 metal atoms, made self-consistent at the one k-point (¼, ¼, ¼). Each run begins with a rough one in PBEsol, which in a charged cell gives a BRMIX warning, as it starts from neutral atoms. Every run is a single point at a structure that r²SCAN relaxed in our DFT code, in a cell that a learned potential had quenched. A defect's structure is a minimum from a search about one site. It needn't be the lowest there, nor its charge the stable one. The cell has one defect for about 100 O, and a uniform background cancels any charge. Its O are matched to the perfect film's by the least movement, which also names any vacant site, and a distance from the defect is from the nearest of that site and its H. r²SCAN and LAK are meta-GGAs, and HSE06 is a screened hybrid. A shift is a core electron's binding energy, as XPS sees it, less its element's mean in the perfect cell. An initial-state shift has no hole, and is that of the depth of r²SCAN's 1s level, for the metals too. A shift with the hole comes from the cost in total energy of taking an electron from one atom's O 1s, In 3d, Ga 2p or Zn 2p shell and out of the cell, while the valence electrons relax, without spin, and the atoms and the other core electrons are held. That cost less the 1s level's depth is set against its mean over eight O, or two atoms of that metal, drawn at random from the perfect cell, and the difference is added to the initial-state shift. A defect's cell is aligned with the perfect one on the levels of the half of the atoms that lie furthest from the defect. The atoms described are any hydroxyl's O, the nearest metal to any H on metal and, where electrons are trapped, the nearby metal or pair of metals whose spheres gain most s electrons in r²SCAN. Beside an H, those must also match the metals that hold the electrons in our DFT code. If that leaves no O or no metal, the most changed one is added, which is that within 4 Å whose 1s level the defect moves most, up or down. In, Ga and Zn count as bonded to O within 2.65, 2.35 and 2.5 Å, and to H within 2.45, 2.2 and 2.25, and H to O within 1.3.", "film's_making": "The film is modelled by 8 cubic, periodic and stoichiometric cells of 174 atoms, with no surface and no hydrogen of their own. A learned potential cooled each from a melt, at 10 K/ps from 1,900 to 700 K, at no pressure. r²SCAN relaxed the cells to zero pressure, though a cube keeps a shear stress of about 1 GPa, and aged them: it put a vacancy (neutral, and +2) or a proton at each O, or a hydride beside each metal atom, relaxed, undid that and relaxed again, and kept any form that was over 0.04 eV lower with no O–O or metal–metal bond. A wider search can still find lower ones. A sputtered or ALD film isn't made so, and its structure may differ.", "known_errors": "An initial-state shift can have the wrong sign beside a defect: in our first 450 or so defects, r²SCAN's hole added 0.4 to 1.0 eV at a hydroxyl, and took 0.3 to 1.0 eV from a metal with trapped electrons, 0.2 ± 0.1 from a hydride's metal and 0.1 ± 0.2 from an O beside a vacancy. Beside a charged defect that was alone, with no free carriers, the shifts would be roughly 0.2 eV higher for each positive charge and lower for each negative one, which can be 100% of them, and that isn't added. The few drawn atoms leave the zero of the shifts with a hole unsure by about 0.04 eV, or 8% of a shift of 0.5 eV. In five defects' cells, a cutoff of 600 eV or four k-points moved r²SCAN's shifts by at most 0.01 eV, or 2% of their mean size. Between gases, such shifts were within about 5% of those of PySCF with all electrons, though each metal had only two or three gases. No larger cell was tried, and no second code has repeated a film.", "lab_check": "Against hydroxyls' measured O 1s shifts in eight crystalline hydroxides and oxyhydroxides, r²SCAN's were 14% (0.16 eV) off on average, mostly too small, which passes our bar of 25%. LAK's and HSE06's were 12% off. In amorphous InGaZnO₄, ZnGa₂O₄ and ZnAl₂O₄, seven separations of O 1s from a metal's line, less the same in that metal's own oxide, were 92% (0.23 eV) off in r²SCAN, which misses that bar, though the sources themselves scatter by 0.1 to 0.3 eV. The shifts of metal–metal bonds in GaSe and InSe had the right sign and were 33% too small, but are too few for a test. No shift at a vacancy or a hydride was checked.", "series": "XPS shifts: added H atoms in amorphous In–Ga–Zn oxide (In:Ga:Zn = 3:2:1)", "cell": {"name": "cell 7, site 111", "atoms_with_no_defect": "In36 Ga24 Zn12 O102", "side_Å": 13.07, "film's_density_g/cm³": 6.15}, "charge": "−1", "hydrogen_is": "a hydroxyl", "atoms_within_4_Å_of_the_defect_or_described_below,_by_their_numbers_in_this_cell,_xyz_in_Å": "H 174: 0.00 0.00 0.00; O 163: -0.88 -0.04 0.44; O 121: 1.88 -0.04 -0.53; O 91: -0.66 0.70 -2.15; Ga 38: -1.85 -0.52 -1.41; Ga 39: 1.91 -1.26 0.90; In 23: -1.44 1.91 1.02; O 141: 0.56 -2.43 1.16; O 111: -1.70 -2.25 -0.77; In 22: -1.57 -2.07 1.36; O 162: 1.90 -0.11 2.33; O 128: -0.10 1.67 2.65; Ga 46: 2.66 1.73 -0.83; In 4: 1.98 2.06 1.72; Zn 64: 0.17 -0.18 3.36; O 90: -3.31 0.55 -0.94; O 137: -0.80 3.39 -0.24; In 15: -0.47 2.79 -2.22; Ga 50: 3.04 -1.00 -1.76; O 80: 1.68 2.97 -1.92; O 119: -3.07 1.20 2.15; O 151: 3.35 -2.07 0.07; O 123: -1.34 -1.34 3.48", "about_this_form": ["Its H is bonded as at charge +1, and metals nearby trap the two further electrons. Except in Ga-rich films with no In, such forms nearly always lie over their site's form at +1 in HSE06, even with the Fermi level at the conduction edge."], "atoms": [{"line": "O 1s of atom 163", "is": "a hydroxyl's O", "neighbours_(and_how_many_O_each_metal_has)": "In at 2.11 Å (5 O), Ga at 2.15 Å (5 O), In at 2.33 Å (6 O); H at 0.982 Å", "from_the_defect_Å": 0.98, "in_the_perfect_film": "Ga at 2.04 Å (5 O), Ga at 2.07 Å (5 O), In at 2.10 Å (6 O), In at 2.23 Å (6 O)", "moved_from_there_Å": 0.26, "initial-state_shift_in_r²SCAN_eV": 0.82, "of_which_the_change_from_the_perfect_film_eV": 1.01, "shift_with_the_hole_eV": {"r²SCAN": 1.47, "LAK": 1.6, "HSE06": 1.47}}, {"line": "In 3d of atom 4", "is": "a metal with a share of the trapped electrons", "neighbours": "O at 2.15, 2.25 and 2.32 Å; nearest metal Ga at 2.67 Å", "from_the_defect_Å": 3.34, "in_the_perfect_film": "O at 2.04, 2.11, 2.26, 2.31, 2.36 and 2.44 Å; nearest metal In at 2.94 Å", "moved_from_there_Å": 0.56, "s_electrons_gained_in_r²SCAN": 0.27, "initial-state_shift_in_r²SCAN_eV": 0.23, "of_which_the_change_from_the_perfect_film_eV": -0.17, "shift_with_the_hole_eV": {"r²SCAN": -0.29, "LAK": -0.28, "HSE06": -0.36}}], "other_atoms_within_4_Å": {"columns": "the atom (and its neighbours), its distance from the defect in Å, its initial-state shift in r²SCAN, and the change in that from the perfect film, in eV", "rows": ["O 121 (Ga3, was InGa2) 1.95 -0.06 -0.02", "O 91 (In2Ga) 2.35 -0.82 0.10", "Ga 38 (5 O) 2.38 -0.32 0.12", "Ga 39 (4 O, was 5 O) 2.46 -0.09 0.15", "In 23 (5 O, was 6 O) 2.60 0.19 0.22", "O 141 (In2Ga) 2.74 -0.17 0.63", "O 111 (In2Ga) 2.92 -0.56 0.20", "In 22 (6 O) 2.93 -0.20 0.29", "O 162 (InGaZn2) 3.01 0.00 0.68", "O 128 (In3Zn) 3.14 0.04 0.24", "Ga 46 (4 O) 3.29 0.23 0.11", "Zn 64 (4 O) 3.37 0.17 0.15", "O 90 (InGaZn, was In2GaZn) 3.48 -0.08 -0.20", "O 137 (In3) 3.49 -0.19 0.03", "In 15 (5 O, was 6 O) 3.60 0.18 0.05", "Ga 50 (5 O, was 4 O) 3.65 0.19 -0.07", "O 80 (In2Ga2) 3.92 0.41 0.07", "O 119 (In2GaZn) 3.93 0.16 0.19", "O 151 (In2Ga2, was InGa2) 3.93 0.08 0.01", "O 123 (In2Zn2) 3.96 -0.12 -0.06"]}, "initial-state_shifts_in_r²SCAN_of_the_cell's_101_O_other_than_a_hydroxyl's": {"mean_change_from_the_perfect_film_of_the_12_within_4_Å_eV": 0.16, "greatest_eV": {"here": 0.76, "at_the_same_sites_in_the_perfect_film": 0.69}, "number_over_+0.8_eV": {"here": 0, "at_the_same_sites_in_the_perfect_film": 0}}, "rough_addition_to_the_shifts_beside_the_defect_if_it_were_alone,_with_no_background_or_free_carriers,_as_a_point_charge_in_the_film's_calculated_static_permittivity_eV": -0.18, "mean_seconds_for_one_hole_on_16_vCPUs,_with_the_last_two_starting_from_r²SCAN's_orbitals": {"the start in PBEsol": 265, "r²SCAN": 372, "LAK": 548, "HSE06": 2520}, "run_times": ["r²SCAN ground state, with core levels and field gradients, in VASP, 2 runs (174 to 175 atoms): 864 to 1,096 s each on 16 vCPUs (AMD EPYC, Intel Xeon).", "single points with a core hole in r²SCAN, then LAK, then HSE06, in VASP, 2 runs (175 atoms): 3,205 to 4,209 s each on 16 vCPUs (Intel Xeon).", "LAK ground state, with core levels and field gradients, in VASP (175 atoms): 1,104 s on 16 vCPUs (AMD EPYC).", "HSE06 ground state, with core levels and field gradients, in VASP (175 atoms): 3,546 s on 16 vCPUs (AMD EPYC)."]}